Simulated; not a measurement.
{"series": "Core levels after adsorption of HCOOH on Ru(0001)", "what_changes": "how the surface is ended", "about": "These values are gathered from the members' own records, and the series may have further members that aren't given here. A pair of members is compared in the methods that have both. The methods disagree on it if two put it in opposite orders, each by more than any stated margin, and it's otherwise too close to tell if one is within that margin. Signs are counted likewise. A percentage is null where the mean size is within the margin. Agreement between methods doesn't show that they're right.", "quantities": [{"quantity": "O 1s binding energy from the Fermi level, in eV", "methods_and_checks": ["Plane-wave PAW DFT in VASP 6.6.1, as the difference of total energies with and without a core hole, corrected on a surface for the hole's periodic images. Each functional takes the same structure, which r²SCAN+rVV10 in our DFT code relaxed, mostly from a learned potential's proposal. Each element's binding energies are tied to one measured line, so the functionals' agreement on their size shows little, and it's their changes between members that test them. The runs have a frozen core, and on our test molecules r²SCAN's 2p shifts of Al, Si, P and S were on average 6 to 7% larger than all-electron PySCF's, by up to 0.6 eV, and some metals' were off by as large a share or more. A small shift whose initial- and final-state parts nearly cancel can be off by a larger one. A member with unlike atoms of an element gives the sort that its note names. Unless the quantity names an element, that atom can be of another element from one member to the next, as the one that binds comes first. Outside metals each face has its own zero, its vacuum level, so a change of binding energy between faces includes that of their potentials, and spectra wouldn't show it as it stands. Members can differ in their site and coverage, and their own records have the known errors."], "members": [{"member": "bare Ru(0001)", "note": "1s of O in HCOOH, bonded to C, and to Ru of the surface", "r²SCAN": 532.37, "RPBE": 532.25, "PBEsol": 532.34}, {"member": "Ru(0001), with a quarter layer of O in hcp hollows (2×2)", "note": "1s of O in HCOOH, bonded to C, and to Ru of the surface", "r²SCAN": 532.23, "RPBE": 532.12, "PBEsol": 532.23}], "agreement": {"margin": 0.1, "all methods": {"on_each_member's_sign": {"agree": 2, "disagree": 0}, "on_each_pair's_order": {"agree": 1, "disagree": 0}}, "RPBE against r²SCAN": {"on_each_member's_sign": {"agree": 2, "disagree": 0}, "on_each_pair's_order": {"agree": 1, "disagree": 0}, "mean_difference": -0.115, "mean_absolute_difference_as_percent_of_the_mean_size": 0.0, "mean_absolute_difference_in_changes_between_members_as_percent_of_their_mean_size": 7.1}, "PBEsol against r²SCAN": {"on_each_member's_sign": {"agree": 2, "disagree": 0}, "on_each_pair's_order": {"agree": 1, "disagree": 0}, "mean_difference": -0.015, "mean_absolute_difference_as_percent_of_the_mean_size": 0.0, "mean_absolute_difference_in_changes_between_members_as_percent_of_their_mean_size": 21.4}}}, {"quantity": "shift from free HCOOH's O bonded to C, in eV", "methods_and_checks": ["Plane-wave PAW DFT in VASP 6.6.1, as the difference of total energies with and without a core hole, corrected on a surface for the hole's periodic images. Each functional takes the same structure, which r²SCAN+rVV10 in our DFT code relaxed, mostly from a learned potential's proposal. Each element's binding energies are tied to one measured line, so the functionals' agreement on their size shows little, and it's their changes between members that test them. The runs have a frozen core, and on our test molecules r²SCAN's 2p shifts of Al, Si, P and S were on average 6 to 7% larger than all-electron PySCF's, by up to 0.6 eV, and some metals' were off by as large a share or more. A small shift whose initial- and final-state parts nearly cancel can be off by a larger one. A member with unlike atoms of an element gives the sort that its note names. Unless the quantity names an element, that atom can be of another element from one member to the next, as the one that binds comes first. Outside metals each face has its own zero, its vacuum level, so a change of binding energy between faces includes that of their potentials, and spectra wouldn't show it as it stands. Members can differ in their site and coverage, and their own records have the known errors."], "members": [{"member": "bare Ru(0001)", "note": "1s of O in HCOOH, bonded to C, and to Ru of the surface; counted from free HCOOH's O bonded to C", "r²SCAN": -1.46, "RPBE": -1.68, "PBEsol": -1.44}, {"member": "Ru(0001), with a quarter layer of O in hcp hollows (2×2)", "note": "1s of O in HCOOH, bonded to C, and to Ru of the surface; counted from free HCOOH's O bonded to C", "r²SCAN": -1.44, "RPBE": -1.65, "PBEsol": -1.43}], "agreement": {"margin": 0.1, "all methods": {"on_each_member's_sign": {"agree": 2, "disagree": 0}, "on_each_pair's_order": {"agree": 0, "disagree": 0, "too_close_to_tell": 1}}, "RPBE against r²SCAN": {"on_each_member's_sign": {"agree": 2, "disagree": 0}, "on_each_pair's_order": {"agree": 0, "disagree": 0, "too_close_to_tell": 1}, "mean_difference": -0.215, "mean_absolute_difference_as_percent_of_the_mean_size": 14.8, "mean_absolute_difference_in_changes_between_members_as_percent_of_their_mean_size": null}, "PBEsol against r²SCAN": {"on_each_member's_sign": {"agree": 2, "disagree": 0}, "on_each_pair's_order": {"agree": 0, "disagree": 0, "too_close_to_tell": 1}, "mean_difference": 0.015, "mean_absolute_difference_as_percent_of_the_mean_size": 1.0, "mean_absolute_difference_in_changes_between_members_as_percent_of_their_mean_size": null}}}, {"quantity": "C 1s binding energy from the Fermi level, in eV", "methods_and_checks": ["Plane-wave PAW DFT in VASP 6.6.1, as the difference of total energies with and without a core hole, corrected on a surface for the hole's periodic images. Each functional takes the same structure, which r²SCAN+rVV10 in our DFT code relaxed, mostly from a learned potential's proposal. Each element's binding energies are tied to one measured line, so the functionals' agreement on their size shows little, and it's their changes between members that test them. The runs have a frozen core, and on our test molecules r²SCAN's 2p shifts of Al, Si, P and S were on average 6 to 7% larger than all-electron PySCF's, by up to 0.6 eV, and some metals' were off by as large a share or more. A small shift whose initial- and final-state parts nearly cancel can be off by a larger one. A member with unlike atoms of an element gives the sort that its note names. Unless the quantity names an element, that atom can be of another element from one member to the next, as the one that binds comes first. Outside metals each face has its own zero, its vacuum level, so a change of binding energy between faces includes that of their potentials, and spectra wouldn't show it as it stands. Members can differ in their site and coverage, and their own records have the known errors."], "members": [{"member": "bare Ru(0001)", "note": "1s of C in HCOOH, bonded to H and 2 O", "r²SCAN": 287.43, "RPBE": 287.21, "PBEsol": 287.28}, {"member": "Ru(0001), with a quarter layer of O in hcp hollows (2×2)", "note": "1s of C in HCOOH, bonded to H and 2 O", "r²SCAN": 287.5, "RPBE": 287.28, "PBEsol": 287.34}], "agreement": {"margin": 0.1, "all methods": {"on_each_member's_sign": {"agree": 2, "disagree": 0}, "on_each_pair's_order": {"agree": 0, "disagree": 0, "too_close_to_tell": 1}}, "RPBE against r²SCAN": {"on_each_member's_sign": {"agree": 2, "disagree": 0}, "on_each_pair's_order": {"agree": 0, "disagree": 0, "too_close_to_tell": 1}, "mean_difference": -0.22, "mean_absolute_difference_as_percent_of_the_mean_size": 0.1, "mean_absolute_difference_in_changes_between_members_as_percent_of_their_mean_size": null}, "PBEsol against r²SCAN": {"on_each_member's_sign": {"agree": 2, "disagree": 0}, "on_each_pair's_order": {"agree": 0, "disagree": 0, "too_close_to_tell": 1}, "mean_difference": -0.155, "mean_absolute_difference_as_percent_of_the_mean_size": 0.1, "mean_absolute_difference_in_changes_between_members_as_percent_of_their_mean_size": null}}}, {"quantity": "shift from free HCOOH's C bonded to H and 2 O, in eV", "methods_and_checks": ["Plane-wave PAW DFT in VASP 6.6.1, as the difference of total energies with and without a core hole, corrected on a surface for the hole's periodic images. Each functional takes the same structure, which r²SCAN+rVV10 in our DFT code relaxed, mostly from a learned potential's proposal. Each element's binding energies are tied to one measured line, so the functionals' agreement on their size shows little, and it's their changes between members that test them. The runs have a frozen core, and on our test molecules r²SCAN's 2p shifts of Al, Si, P and S were on average 6 to 7% larger than all-electron PySCF's, by up to 0.6 eV, and some metals' were off by as large a share or more. A small shift whose initial- and final-state parts nearly cancel can be off by a larger one. A member with unlike atoms of an element gives the sort that its note names. Unless the quantity names an element, that atom can be of another element from one member to the next, as the one that binds comes first. Outside metals each face has its own zero, its vacuum level, so a change of binding energy between faces includes that of their potentials, and spectra wouldn't show it as it stands. Members can differ in their site and coverage, and their own records have the known errors."], "members": [{"member": "bare Ru(0001)", "note": "1s of C in HCOOH, bonded to H and 2 O; counted from free HCOOH's C bonded to H and 2 O", "r²SCAN": -3.25, "RPBE": -3.35, "PBEsol": -3.13}, {"member": "Ru(0001), with a quarter layer of O in hcp hollows (2×2)", "note": "1s of C in HCOOH, bonded to H and 2 O; counted from free HCOOH's C bonded to H and 2 O", "r²SCAN": -3.02, "RPBE": -3.14, "PBEsol": -2.94}], "agreement": {"margin": 0.1, "all methods": {"on_each_member's_sign": {"agree": 2, "disagree": 0}, "on_each_pair's_order": {"agree": 1, "disagree": 0}}, "RPBE against r²SCAN": {"on_each_member's_sign": {"agree": 2, "disagree": 0}, "on_each_pair's_order": {"agree": 1, "disagree": 0}, "mean_difference": -0.11, "mean_absolute_difference_as_percent_of_the_mean_size": 3.5, "mean_absolute_difference_in_changes_between_members_as_percent_of_their_mean_size": 8.7}, "PBEsol against r²SCAN": {"on_each_member's_sign": {"agree": 2, "disagree": 0}, "on_each_pair's_order": {"agree": 1, "disagree": 0}, "mean_difference": 0.1, "mean_absolute_difference_as_percent_of_the_mean_size": 3.2, "mean_absolute_difference_in_changes_between_members_as_percent_of_their_mean_size": 17.4}}}, {"quantity": "shift from free HCOOH's O bonded to H and C, in eV", "methods_and_checks": ["Plane-wave PAW DFT in VASP 6.6.1, as the difference of total energies with and without a core hole, corrected on a surface for the hole's periodic images. Each functional takes the same structure, which r²SCAN+rVV10 in our DFT code relaxed, mostly from a learned potential's proposal. Each element's binding energies are tied to one measured line, so the functionals' agreement on their size shows little, and it's their changes between members that test them. The runs have a frozen core, and on our test molecules r²SCAN's 2p shifts of Al, Si, P and S were on average 6 to 7% larger than all-electron PySCF's, by up to 0.6 eV, and some metals' were off by as large a share or more. A small shift whose initial- and final-state parts nearly cancel can be off by a larger one. A member with unlike atoms of an element gives the sort that its note names. Unless the quantity names an element, that atom can be of another element from one member to the next, as the one that binds comes first. Outside metals each face has its own zero, its vacuum level, so a change of binding energy between faces includes that of their potentials, and spectra wouldn't show it as it stands. Members can differ in their site and coverage, and their own records have the known errors."], "members": [{"member": "bare Ru(0001)", "note": "1s of O in HCOOH, bonded to H and C; counted from free HCOOH's O bonded to H and C", "r²SCAN": -2.45, "RPBE": -2.62, "PBEsol": -2.45}, {"member": "Ru(0001), with a quarter layer of O in hcp hollows (2×2)", "note": "1s of O in HCOOH, bonded to H and C; counted from free HCOOH's O bonded to H and C", "r²SCAN": -2.26, "RPBE": -2.42, "PBEsol": -2.28}], "agreement": {"margin": 0.1, "all methods": {"on_each_member's_sign": {"agree": 2, "disagree": 0}, "on_each_pair's_order": {"agree": 1, "disagree": 0}}, "RPBE against r²SCAN": {"on_each_member's_sign": {"agree": 2, "disagree": 0}, "on_each_pair's_order": {"agree": 1, "disagree": 0}, "mean_difference": -0.165, "mean_absolute_difference_as_percent_of_the_mean_size": 7.0, "mean_absolute_difference_in_changes_between_members_as_percent_of_their_mean_size": 5.3}, "PBEsol against r²SCAN": {"on_each_member's_sign": {"agree": 2, "disagree": 0}, "on_each_pair's_order": {"agree": 1, "disagree": 0}, "mean_difference": -0.01, "mean_absolute_difference_as_percent_of_the_mean_size": 0.4, "mean_absolute_difference_in_changes_between_members_as_percent_of_their_mean_size": 10.5}}}, {"quantity": "shift from the substrate's own line, of a surface atom that the species has changed, in eV", "methods_and_checks": ["Plane-wave PAW DFT in VASP 6.6.1, as the difference of total energies with and without a core hole, corrected on a surface for the hole's periodic images. Each functional takes the same structure, which r²SCAN+rVV10 in our DFT code relaxed, mostly from a learned potential's proposal. Each element's binding energies are tied to one measured line, so the functionals' agreement on their size shows little, and it's their changes between members that test them. The runs have a frozen core, and on our test molecules r²SCAN's 2p shifts of Al, Si, P and S were on average 6 to 7% larger than all-electron PySCF's, by up to 0.6 eV, and some metals' were off by as large a share or more. A small shift whose initial- and final-state parts nearly cancel can be off by a larger one. A member with unlike atoms of an element gives the sort that its note names. Unless the quantity names an element, that atom can be of another element from one member to the next, as the one that binds comes first. Outside metals each face has its own zero, its vacuum level, so a change of binding energy between faces includes that of their potentials, and spectra wouldn't show it as it stands. Members can differ in their site and coverage, and their own records have the known errors."], "members": [{"member": "bare Ru(0001)", "note": "3d5/2 of surface Ru bonded to 9 Ru, and to O of the species", "r²SCAN": -0.14, "RPBE": -0.15, "PBEsol": -0.11}, {"member": "Ru(0001), with a quarter layer of O in hcp hollows (2×2)", "note": "3d5/2 of surface Ru bonded to 9 Ru, and to O of the species", "r²SCAN": -0.26, "RPBE": -0.25, "PBEsol": -0.21}], "agreement": {"margin": 0.1, "all methods": {"on_each_member's_sign": {"agree": 2, "disagree": 0}, "on_each_pair's_order": {"agree": 0, "disagree": 0, "too_close_to_tell": 1}}, "RPBE against r²SCAN": {"on_each_member's_sign": {"agree": 2, "disagree": 0}, "on_each_pair's_order": {"agree": 0, "disagree": 0, "too_close_to_tell": 1}, "mean_difference": 0.0, "mean_absolute_difference_as_percent_of_the_mean_size": 5.0, "mean_absolute_difference_in_changes_between_members_as_percent_of_their_mean_size": 16.7}, "PBEsol against r²SCAN": {"on_each_member's_sign": {"agree": 2, "disagree": 0}, "on_each_pair's_order": {"agree": 0, "disagree": 0, "too_close_to_tell": 1}, "mean_difference": 0.04, "mean_absolute_difference_as_percent_of_the_mean_size": 20.0, "mean_absolute_difference_in_changes_between_members_as_percent_of_their_mean_size": 16.7}}}]}